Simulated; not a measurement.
{"material": "A free film of polar orthorhombic (Pca2₁) ZrO2 with (011) faces, 8 layers of cations thick, at its crystal's own lattice, with 3 × (HCl taken up) on each face of the cell", "series": ["A free film of polar orthorhombic (Pca2₁) ZrO2 with (011) faces, 8 layers of cations thick, at its crystal's own lattice, with both faces ended alike. What changes is the ending.", "A free film of a compound in the phase polar orthorhombic (Pca2₁) with (011) faces, 8 layers of cations thick, at its crystal's own lattice, with 3 × (HCl taken up) on each face of the cell. What changes is the compound.", "A free film of ZrO2 with faces that come from the fluorite cube's {110}, 8 layers of cations thick, at its crystal's own lattice, with 3 × (HCl taken up) on each face of the cell. What changes is the phase and its face.", "A free film of polar orthorhombic (Pca2₁) ZrO2 with (011) faces, 8 layers of cations thick, at its crystal's own lattice, with n × (HCl taken up) on each face of the cell. What changes is the number n."], "method": "Plane-wave PAW DFT in VASP 6.6.1, with static nuclei and a 600 eV cutoff, on a neutral periodic film of Zr16O32Cl6H6 with 14 Å of vacuum and a dipole correction. It was cut from the crystal's r²SCAN+rVV10 structure (indexed on a cell of 5.273, 5.062 and 5.085 Å at 90.0°, 90.0° and 90.0°), with a face of 5.273 × 7.175 Å at 90.0°. Energies are on a 2×1 k-mesh that is shifted off Γ. Levels are on a 2×2 one with Γ, which can miss a band's edge, and so are HSE06's energies, as differences from r²SCAN+rVV10's. One-shot HSE06 is HSE06's energy and levels on r²SCAN+rVV10's orbitals, without self-consistency. There is no vibrational energy, substrate or electrode. The learned potential PET-MAD, with an electrostatic term of ours, relaxed 1743 arrangements of a face on 2 cuts of the crystal, with the inside held, and then 102 whole films. It also relaxed 11 starts made from the forms that like films take at another thickness or strain, in a smaller cell or in a like compound. This film comes from such a start. With steps from PET-MAD, r²SCAN+rVV10 relaxed 10 structures, and this is the lowest that keeps the phase. The others ended -0.07, +0.14, +0.17, -0.36, -0.43, +0.49, +0.66, +0.77 and +0.91 eV from it. No larger cell was searched, and no other phase unless this film or a like one fell into it. Every atom was free, with no symmetry. The other functionals' values are single points on that structure and on its crystal's. By our own marks, a film keeps its phase if at most a twentieth of its middle layers' bonds break, as few are new, and as vectors they lie within 0.35 Å of the crystal's on average. A bond that moves by over 1.2 Å counts as broken.", "known_errors": ["We have no measured energy for this sort of ending.", "The crystals' ionisation energies in HSE06, one-shot or self-consistent, against 9 from photoemission on oxides and GaN: 7% off on average (our mark is 10%), and 3 are too large in size; the changes between them are 71% off (mark 50%), and 24 of 27 go the right way. This missed our marks.", "A search with twice the effort, from another seed, found a lower form, by over 0.02 J/m², in 3 of 34 films with an ending or moved ions that keep their phase. The largest gain was 0.09 J/m², or 8% of their mean surface energy.", "The records give the forms so found, but a film with no such start may have missed as much.", "With hydrogen on the faces, the levels depend on which of several nearly tied arrangements is lowest. In 33 of our first 94 watered films with several forms, those within 0.1 eV of each other differed by over 0.5 eV in the vacuum's step, and by up to 1.9 eV, or 30% of an ionisation energy.", "In PBEsol, Quantum ESPRESSO's energies for each area differ from VASP's by 1.1% on average, in 82 of our bare films.", "On average over the 319 of our bare ZrO2 films that had both, one-shot HSE06 differs from self-consistent HSE06 by 0.2% in the energy for each area, +0.05 eV (+0.6%) in the ionisation energy and +0.12 eV (+2.4%) in the gap."], "doubts": ["Some of these results are doubtful; see the notes after them."], "thickness_at_the_crystal's_density_nm": 1.43, "r²SCAN+rVV10_phase": "Of the 81 bonds that its middle has as cut, it has broken 1, and it has made 2 new. As vectors they lie 0.29 Å from the crystal's. The coordination there is 6.3. So it keeps its phase. It is only metastable, as another film that was found lies 0.43 eV a cell (27 meV per cation) lower in r²SCAN+rVV10, at the same lattice. Of the 81 bonds that that one's middle has as cut, it has broken 1, and it has made 7 new. As vectors they lie 0.48 Å from the crystal's. The coordination there is 6.4. So it has left its phase, as it was cut. Of the compound's crystals that we calculated, each turned and strained to fit, the nearest to its middle is tetragonal (P4₂/nmc), with the atoms a root-mean-square 0.14 Å off, and the next is cubic P-43m (the rhombohedral R3m phase before any strain), at 0.21 Å.", "energies": {"about": "The film's energy over that of its crystal and the gases, for the area of its two faces, so it's their mean. The cell takes up 6 HCl, as free molecules at 0 K.", "excess_energy_J_per_m2": {"r²SCAN+rVV10": -0.138, "r²SCAN": -0.137, "PBEsol": -0.202, "LDA": -0.434, "one-shot HSE06": -0.074}, "the_compound's_usual_phase": "monoclinic (P2₁/c)", "the_film's_energy_over_that_phase's_crystal_and_the_gases_meV_per_cation": {"r²SCAN+rVV10": -6.1, "r²SCAN": 9.7, "PBEsol": -7.3, "LDA": -88.0, "one-shot HSE06": 40.5}, "its_own_crystal's_part_of_that_meV_per_cation": {"r²SCAN+rVV10": 34.8, "r²SCAN": 50.0, "PBEsol": 52.3, "LDA": 40.1, "one-shot HSE06": 62.4}, "coverage": "7.93 × (HCl taken up) per nm²", "energy_of_the_change_from_the_bare_film_eV": {"for": "each (HCl taken up)", "r²SCAN+rVV10": -1.634, "r²SCAN": -1.438, "PBEsol": -1.397, "LDA": -1.76, "one-shot HSE06": -1.292, "methods_agree_on_the_sign": "yes"}}, "r²SCAN+rVV10_stress": {"about": "The film's stress beyond its crystal's, as the mean of its two faces. It's positive where a face would shrink, and x is along the cell's first axis.", "excess_stress_N_per_m": {"xx": -1.0, "yy": -2.06, "xy": 0.3}}, "r²SCAN+rVV10_polarisation": {"the_crystal's_bound_charge_by_formal_charges": "0.91 e on each face of the cell (39 μC/cm²), positive on the bottom", "cations'_mean_shift_against_the_anions_along_x_y_and_the_normal_A": {"in_the_crystal": [0.0, 0.205, -0.204], "in_the_film's_middle": [-0.004, 0.158, -0.043]}, "about_that_shift": "The film's is the crystal's, plus the mean change in each middle cation's offset from the centre of the 8 anions that are its nearest in the unstrained crystal.", "that_shift_in_the_middle_along_the_crystal's_as_percent_of_it": 49}, "levels_eV": {"the_top's_vacuum_over_the_bottom's": {"r²SCAN+rVV10": 0.8, "r²SCAN": 0.8, "PBEsol": 0.74, "LDA": 0.74}, "about_the_edges": "Against the vacuum beside each face. The film's own edges are its last filled and first empty levels, wherever in the film they lie. The crystal's edges are those of the bulk, placed by the mean potential at the middle layers' cations, so they leave out surface states and confinement.", "the_film's_own_edges": {"r²SCAN+rVV10": {"top": {"ionisation_energy": 8.23, "electron_affinity": 4.79}, "bottom": {"ionisation_energy": 7.44, "electron_affinity": 4.0}, "gap": 3.44}, "one-shot HSE06": {"top": {"ionisation_energy": 8.88, "electron_affinity": 4.33}, "bottom": {"ionisation_energy": 8.09, "electron_affinity": 3.54}, "gap": 4.55}}, "the_crystal's_edges": {"r²SCAN+rVV10": {"top": {"ionisation_energy": 8.8, "electron_affinity": 4.41}, "bottom": {"ionisation_energy": 8.0, "electron_affinity": 3.62}, "gap": 4.38}, "one-shot HSE06": {"top": {"ionisation_energy": 9.55, "electron_affinity": 3.94}, "bottom": {"ionisation_energy": 8.75, "electron_affinity": 3.14}, "gap": 5.61}}, "change_in_the_crystal's_ionisation_energy_from_the_bare_film_as_the_faces'_mean": {"r²SCAN+rVV10": 2.21, "one-shot HSE06": 2.21, "methods_agree_on_the_sign": "yes"}}, "r²SCAN+rVV10_structure": {"about": "Coordinations are Hoppe's effective ones, with their weighted bond lengths. An anion's charge is Bader's, with its hydrogens'. A face's anions are those down to 1.2 Å under its outer layer of cations.", "space_group_within_0.05_A": "P1", "its_cut_leaves_two_like_faces": false, "the_crystal": {"coordination": 6.8, "bond_A": 2.148, "bader_charge_e": 2.68, "anions": ["4 O on 3 cations at 2.12 Å, -1.33 e", "4 O on 4 cations at 2.19 Å, -1.35 e"]}, "layers_of_cations_from_the_top": {"coordination": [6.2, 6.8, 6.4, 6.3, 6.3, 6.3, 6.8, 5.9], "bond_A": [2.208, 2.184, 2.139, 2.132, 2.128, 2.134, 2.166, 2.202], "bader_charge_e": [2.64, 2.68, 2.68, 2.69, 2.68, 2.68, 2.67, 2.59]}, "spacings_between_them_A": [1.776, 1.861, 1.833, 1.774, 1.818, 1.863, 1.659], "their_changes_from_the_crystal's_percent": [-1.0, 3.8, 2.2, -1.1, 1.4, 3.9, -7.5], "each_face's_anions_and_any_foreign_ones_inside": {"top": ["2 Cl on 1 cation at 2.53 Å, -0.66 e", "1 Cl on 2 cations at 2.65 Å, -0.70 e", "2 O on 3 cations at 2.06 Å, -1.29 e", "1 OH on 3 cations at 2.30 Å, -0.70 e", "1 OH2 on 1 cation at 2.23 Å, -0.00 e"], "bottom": ["2 Cl on 1 cation at 2.43 Å, -0.64 e", "1 Cl on 2 cations at 2.67 Å, -0.71 e", "2 O on 3 cations at 2.07 Å, -1.29 e", "1 OH on 3 cations at 2.22 Å, -0.69 e", "1 OH2 on 0 cations, +0.05 e"]}, "cell_A": [[5.273, 0.0, 0.0], [0.0, 7.175, 0.0], [0.0, 0.0, 32.0]], "fractional_positions": {"Cl": "0.5948 0.7233 0.7815; 0.1923 0.3071 0.7711; 0.0996 0.8668 0.7298; 0.6413 0.6759 0.2939; 0.0741 0.9668 0.2383; 0.0904 0.4859 0.2370", "H": "0.6605 0.0235 0.7746; 0.8663 0.1843 0.7685; 0.8931 0.4519 0.7366; 0.6734 0.2405 0.2727; 0.4195 0.3123 0.2324; 0.7048 0.3220 0.2185", "O": "0.6873 0.1485 0.7631; 0.7787 0.4596 0.7124; 0.3039 0.4876 0.6922; 0.6081 0.9710 0.6901; 0.1719 0.1865 0.6639; 0.6948 0.2524 0.6493; 0.7140 0.6842 0.6485; 0.1912 0.7543 0.6437; 0.3269 0.4680 0.6024; 0.7874 0.9711 0.5932; 0.8481 0.4345 0.5896; 0.3013 0.0055 0.5883; 0.1673 0.7293 0.5446; 0.6572 0.6868 0.5382; 0.2155 0.2565 0.5340; 0.7149 0.2141 0.5312; 0.3348 0.9818 0.4885; 0.8479 0.9265 0.4810; 0.2796 0.5077 0.4780; 0.7765 0.4754 0.4757; 0.1407 0.2335 0.4351; 0.6428 0.1813 0.4229; 0.2033 0.7516 0.4211; 0.7007 0.7271 0.4199; 0.3235 0.4781 0.3714; 0.2715 0.0135 0.3698; 0.8331 0.4377 0.3679; 0.7675 0.9741 0.3606; 0.1529 0.7412 0.3250; 0.2641 0.2381 0.3115; 0.7665 0.2348 0.3036; 0.5827 0.2471 0.2337", "Zr": "0.5155 0.7048 0.7064; 0.4755 0.2349 0.7061; 0.9357 0.9694 0.6528; 0.0068 0.4681 0.6487; 0.4660 0.7427 0.5954; 0.5323 0.2378 0.5897; 0.0258 0.0005 0.5379; 0.9801 0.4905 0.5326; 0.5189 0.7408 0.4805; 0.4705 0.2503 0.4792; 0.0100 0.4999 0.4243; 0.9650 0.9904 0.4218; 0.4612 0.7590 0.3694; 0.5369 0.2378 0.3602; 0.0497 0.4743 0.3144; 0.0358 0.0058 0.3115"}}, "notes_on_the_results": {"doubts": ["By formal charges, the crystal's polarisation and any moved ions leave over 11 μC/cm² on each face. So its energy and stress include those of the field and the changed polarisation throughout it, and aren't its faces' own.", "The bare film that its change counts from is only metastable, 0.37 J/m² over one that has left the phase, in r²SCAN+rVV10.", "No barrier towards the lower film was calculated, so this one may only rest on a shoulder on the way there.", "Some of its molecules are on no cation, and can turn at little cost, so its levels and the vacuum's step are those of just one of many nearly tied arrangements."]}, "run_times": ["a crystal's r²SCAN+rVV10 relaxation in VASP, with steps from PET-MAD, 10 runs (12 to 24 atoms): 274 to 1,537 s each on 16 vCPUs (AMD EPYC, Intel Xeon).", "a search of the faces with the learned potential PET-MAD, 6 runs (48 to 60 atoms): 338 to 1,016 s each on 16 vCPUs (AMD EPYC, Intel Xeon).", "a film's r²SCAN+rVV10 relaxation in VASP, with steps from PET-MAD, 19 runs (48 to 60 atoms): 607 to 2,291 s each on 16 vCPUs (AMD EPYC, Intel Xeon).", "relaxations with the learned potential PET-MAD, 5 runs (48 to 60 atoms): 53 to 104 s each on 8 vCPUs (AMD EPYC, Intel Xeon).", "a film's single points in VASP, in r²SCAN+rVV10, r²SCAN, PBEsol and the LDA, with Bader's charges by critic2, 2 runs (48 to 60 atoms): 622 to 884 s each on 16 vCPUs (AMD EPYC, Intel Xeon).", "a film's one-shot HSE06 single point in VASP, after one in r²SCAN+rVV10, 2 runs (48 to 60 atoms): 748 to 964 s each on 16 vCPUs (AMD EPYC, Intel Xeon).", "a crystal's single points in VASP, in r²SCAN+rVV10, r²SCAN, PBEsol and the LDA, with Bader's charges by critic2 (12 atoms): 174 s on 8 vCPUs (AMD EPYC).", "a crystal's one-shot HSE06 single point in VASP, after one in r²SCAN+rVV10, 3 runs (12 atoms): 171 to 197 s each on 8 vCPUs (AMD EPYC).", "a crystal's single points in VASP, in r²SCAN+rVV10, r²SCAN, PBEsol and the LDA, with Bader's charges by critic2, 2 runs (12 atoms): 179 to 240 s each on 16 vCPUs (AMD EPYC).", "a film's HSE06 single point in VASP, after one in r²SCAN+rVV10 (48 atoms): 6,086 s on 32 vCPUs (AMD EPYC).", "a crystal's HSE06 single point in VASP, after one in r²SCAN+rVV10 (12 atoms): 850 s on 32 vCPUs (AMD EPYC).", "a crystal's r²SCAN+rVV10 relaxation in VASP, with steps from PET-MAD, 2 runs (12 atoms): 330 to 446 s each on 8 vCPUs (Intel Xeon).", "a molecule's r²SCAN+rVV10 relaxation in VASP, and its single points in the other functionals (2 atoms): 239 s on 16 vCPUs (AMD EPYC)."]}